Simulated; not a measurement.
{"material": "amorphous SiO₂/largely crystalline HfO₂ with an oxide layer of 50% Ba and 50% Mg", "family": "dipole layers between amorphous silica and largely crystalline hafnia", "design": {"dopant": "Ba", "codopant": "Mg", "share": 50}, "added_cations_1e14_per_cm2": {"Ba": 3.63, "Mg": 3.63}, "method": "Learned potentials made this structure. NEP89 quenched the two films, and PET-MAD relaxed them, and then, with every mass set to 25 u, melted the middle of the stack at 5000 K, held it at 3200 K for 4.5 ps, cooled it to 1400 K in 9 ps and then to 100 K, and relaxed it. r²SCAN at 500 eV (PAW, Γ point, dipole correction) then relaxed it for up to 12 steps, towards 0.12 eV/Å. Atoms tagged 0 stayed where the potentials put them, and those tagged 2 moved as one body. The undoped stacks' and crystalline oxides' values were calculated beforehand in the DFT code, with the same PAW files. A threshold shift is the vacuum step of a blank, which is the same stack with a layer of HfO₂, less this stack's.", "check_against_measurements": "This method missed its check: for six elements, differences between mean shifts were 0.32 V off, where 0.25 was allowed and predicting no change gives 0.44. That supports a large change's direction, and not its size. The other quantities are unchecked. No measured shift was compared for Ba.", "limits": "There is no silicon channel, gate metal or fixed charge, and the layer was put at the interface by hand. The potentials have no explicit long-range electrostatics. PET-MAD's energies favour large dipoles more than r²SCAN's do, so it probably exaggerates differences between layers. The slab's free faces can set its gap. The melt's height is fixed by an assumed volume for each oxide, which the added thickness mostly repeats.", "note": "This is one small glass. Its step scatters from glass to glass by 0.6 to 1.2 V, depending on the layer, so only the mean of many is a prediction. A state's shares are as the DFT code divides it among the atoms, and another division would give other shares.", "zero_of_the_shifts": "The blank only adds HfO₂ to HfO₂, which should shift nothing, yet its vacuum step lies 0.26 ± 0.05 V from that of the stack with no layer, for an unknown cause. So the zero of these shifts is unsure by about that much, and those from the blank were mostly more negative than the measured ones.", "threshold_shift_of_all_cells_V": {"mean": -0.983, "standard_error": 0.074, "cells": 128, "mean_from_the_stack_with_no_layer": -0.718}, "r2SCAN": {"vacuum_step_hafnia_less_silica_eV": -0.807, "slab_gap_eV": 4.118, "highest_filled_state_shares": {"Si": 0.01, "O": 0.96, "Hf": 0.03, "Mg": 0.0, "Ba": 0.0}, "lowest_empty_state_shares": {"Si": 0.04, "O": 0.53, "Hf": 0.27, "Mg": 0.08, "Ba": 0.07}, "threshold_shift_V": -0.589, "largest_force_left_eV_per_angstrom": 0.382, "dopants": {"Ba": {"effective_coordination_number": 5.91, "oxygen_bond_angstrom": 2.744, "share_of_its_oxygens_on_Si": 0.68, "share_of_its_oxygens_on_Hf": 0.48}, "Mg": {"effective_coordination_number": 3.93, "oxygen_bond_angstrom": 1.981, "share_of_its_oxygens_on_Si": 0.75, "share_of_its_oxygens_on_Hf": 0.38}}, "Si_O_Si_bridges": 39, "oxygens_on_one_Si": 18, "O_O_bonds": 0}, "structure_from_the_learned_potentials": {"cell_angstrom": [10.5, 10.5, 29.0], "elements": "Si O O Si O O O O O O O O O O Si O O O O Si O Si O Si O O O Si O O Si O Si Si O O O O O Si O O Si Si Si Si Si O O O O O O Si Si O O O Si Si Si Si O O O O O O Si Si O O O O Hf O O Hf Hf O O Hf O O O O O Hf Hf O O Hf Hf O O Hf O O O O O Hf O O O Hf Hf Hf O O Hf O O O Hf O O O O O O O O Hf O Hf Hf Hf Hf O O O O O O O O Hf Hf Hf Hf O O O O O O Mg O Mg Ba Ba Ba O Mg O O Mg Ba O", "tags": "1001111100110100100000001010110110011001000101000001100100111100111110012212212222211111122211212111212122211212122211221122112121112212122211111111111111111111", "positions_angstrom": [[5.814, 4.625, 9.691], [6.033, 1.217, 6.364], [3.886, 8.082, 8.68], [3.536, 5.043, 11.894], [2.335, 1.609, 13.929], [0.037, 6.688, 11.835], [0.008, 0.82, 9.274], [6.4, 3.089, 9.787], [4.447, 2.524, 8.091], [1.002, 2.716, 5.327], [3.334, 3.617, 12.634], [6.727, 0.454, 12.204], [8.086, 0.843, 8.05], [1.551, 7.648, 9.86], [3.244, 1.565, 8.62], [6.092, 9.52, 7.896], [2.114, 5.367, 11.176], [9.304, 9.105, 8.099], [6.905, 5.936, 6.093], [1.547, 9.244, 5.931], [5.449, 5.414, 8.343], [9.769, 4.477, 8.56], [0.288, 3.91, 7.46], [2.596, 6.413, 6.054], [8.057, 8.825, 12.851], [10.462, 9.365, 5.652], [8.541, 10.116, 10.468], [6.982, 0.121, 7.066], [3.971, 6.288, 12.787], [4.632, 4.875, 10.719], [2.14, 1.703, 5.942], [7.223, 5.216, 10.383], [7.065, 6.849, 15.765], [4.805, 9.402, 8.867], [7.857, 9.764, 5.998], [9.018, 3.424, 9.546], [4.853, 9.059, 13.015], [8.753, 5.523, 7.87], [1.642, 5.239, 5.456], [3.704, 2.104, 13.239], [5.622, 3.816, 6.192], [9.032, 7.354, 6.035], [8.516, 5.862, 6.306], [8.215, 10.231, 12.044], [4.952, 2.414, 6.54], [1.016, 1.27, 10.516], [9.152, 8.893, 6.464], [4.192, 6.049, 6.035], [2.104, 0.169, 5.39], [2.278, 7.878, 5.349], [9.487, 4.816, 5.445], [2.478, 1.849, 9.992], [1.271, 10.481, 11.462], [5.515, 5.344, 6.707], [2.284, 7.912, 8.431], [5.233, 9.589, 10.445], [2.138, 6.531, 7.609], [2.01, 1.713, 7.578], [9.151, 10.493, 8.992], [4.792, 10.286, 18.764], [0.906, 6.294, 10.57], [7.77, 3.605, 10.582], [3.814, 0.082, 8.458], [1.738, 9.137, 7.535], [0.165, 5.383, 9.52], [0.424, 2.364, 11.543], [5.675, 6.724, 15.042], [4.205, 1.016, 12.084], [5.205, 10.242, 11.982], [0.465, 4.179, 5.87], [3.65, 2.209, 5.593], [7.486, 8.459, 15.924], [7.293, 10.11, 23.606], [2.045, 3.099, 23.624], [0.882, 7.399, 16.003], [2.046, 10.103, 23.612], [4.489, 6.596, 23.673], [2.156, 8.291, 19.575], [5.918, 3.099, 22.132], [9.733, 3.103, 23.67], [7.293, 3.106, 23.6], [0.673, 10.104, 22.14], [9.734, 6.606, 23.664], [1.442, 1.514, 17.943], [8.224, 6.228, 14.772], [9.765, 0.144, 16.185], [3.638, 2.989, 20.21], [7.104, 4.903, 18.984], [0.392, 3.327, 18.24], [2.045, 6.606, 23.622], [4.489, 3.094, 23.668], [0.675, 3.105, 22.149], [3.317, 4.837, 19.632], [0.959, 10.185, 19.978], [10.058, 4.854, 21.854], [8.81, 9.494, 14.69], [2.082, 8.351, 21.66], [3.48, 9.89, 19.692], [0.878, 2.906, 20.092], [7.467, 0.611, 15.03], [7.33, 8.353, 21.655], [9.092, 4.99, 16.219], [10.056, 8.355, 21.848], [7.907, 3.271, 12.131], [2.084, 4.856, 21.667], [8.588, 8.354, 23.237], [3.337, 1.346, 23.245], [0.09, 10.443, 18.113], [3.404, 6.844, 19.674], [7.331, 4.861, 21.651], [7.585, 1.216, 19.486], [4.488, 10.096, 23.67], [7.192, 5.808, 17.036], [9.734, 10.104, 23.663], [8.584, 1.354, 23.234], [7.328, 1.354, 21.648], [7.816, 3.382, 15.337], [10.164, 3.13, 16.294], [10.057, 1.357, 21.85], [4.802, 1.347, 21.848], [8.95, 9.52, 18.922], [4.224, 1.255, 18.322], [4.807, 4.85, 21.857], [3.337, 8.346, 23.246], [6.879, 3.007, 19.78], [9.281, 7.555, 19.116], [8.585, 4.854, 23.237], [2.586, 1.43, 19.664], [5.919, 10.1, 22.138], [6.954, 1.216, 17.55], [2.105, 4.423, 18.097], [5.116, 4.828, 18.698], [2.081, 1.359, 21.66], [4.805, 8.348, 21.855], [9.32, 0.412, 13.07], [7.295, 6.605, 23.616], [6.049, 10.38, 19.858], [0.676, 6.604, 22.145], [5.924, 6.6, 22.142], [3.34, 4.847, 23.25], [8.53, 1.816, 16.384], [9.035, 4.387, 18.261], [0.013, 8.514, 14.642], [7.662, 6.628, 19.694], [0.346, 5.571, 15.388], [0.53, 6.981, 19.964], [1.173, 8.679, 17.742], [0.716, 1.072, 13.013], [5.092, 9.348, 17.532], [6.434, 10.075, 16.45], [1.858, 8.438, 12.63], [4.445, 3.139, 16.634], [0.129, 4.352, 13.045], [9.669, 6.879, 17.302], [6.947, 2.224, 13.697], [2.566, 7.638, 15.123], [5.004, 2.328, 14.198], [4.238, 7.573, 14.267], [6.779, 6.64, 12.513], [9.344, 1.651, 18.452]]}, "structure_after_r2SCAN": {"cell_angstrom": [10.5, 10.5, 29.0], "elements": "Si O O Si O O O O O O O O O O Si O O O O Si O Si O Si O O O Si O O Si O Si Si O O O O O Si O O Si Si Si Si Si O O O O O O Si Si O O O Si Si Si Si O O O O O O Si Si O O O O Hf O O Hf Hf O O Hf O O O O O Hf Hf O O Hf Hf O O Hf O O O O O Hf O O O Hf Hf Hf O O Hf O O O Hf O O O O O O O O Hf O Hf Hf Hf Hf O O O O O O O O Hf Hf Hf Hf O O O O O O Mg O Mg Ba Ba Ba O Mg O O Mg Ba O", "tags": "1001111100110100100000001010110110011001000101000001100100111100111110012212212222211111122211212111212122211212122211221122112121112212122211111111111111111111", "positions_angstrom": [[5.948, 4.726, 9.698], [6.033, 1.217, 6.364], [3.886, 8.082, 8.68], [3.651, 5.146, 11.839], [2.304, 1.812, 13.822], [0.263, 6.563, 11.946], [0.012, 0.846, 9.258], [6.418, 3.161, 9.797], [4.447, 2.524, 8.091], [1.002, 2.716, 5.327], [3.462, 3.683, 12.507], [6.728, 0.512, 12.115], [8.086, 0.843, 8.05], [1.515, 7.656, 9.841], [3.244, 1.565, 8.62], [6.092, 9.52, 7.896], [2.316, 5.361, 10.934], [9.304, 9.105, 8.099], [6.905, 5.936, 6.093], [1.547, 9.244, 5.931], [5.449, 5.414, 8.343], [9.769, 4.477, 8.56], [0.288, 3.91, 7.46], [2.596, 6.413, 6.054], [8.045, 8.877, 12.807], [10.462, 9.365, 5.652], [8.54, 10.112, 10.42], [6.982, 0.121, 7.066], [3.889, 6.338, 12.871], [4.926, 5.146, 10.844], [2.14, 1.703, 5.942], [7.411, 5.251, 10.309], [7.108, 7.102, 15.748], [4.805, 9.402, 8.867], [7.857, 9.764, 5.998], [9.039, 3.357, 9.481], [4.911, 9.124, 13.008], [8.753, 5.523, 7.87], [1.642, 5.239, 5.456], [3.742, 2.18, 13.194], [5.622, 3.816, 6.192], [9.032, 7.354, 6.035], [8.516, 5.862, 6.306], [8.204, 10.262, 11.981], [4.952, 2.414, 6.54], [1.011, 1.318, 10.504], [9.152, 8.893, 6.464], [4.192, 6.049, 6.035], [2.104, 0.169, 5.39], [2.278, 7.878, 5.349], [9.487, 4.816, 5.445], [2.482, 1.88, 9.985], [1.271, 10.514, 11.427], [5.515, 5.344, 6.707], [2.284, 7.912, 8.431], [5.217, 9.595, 10.439], [2.138, 6.531, 7.609], [2.01, 1.713, 7.578], [9.169, 10.506, 8.968], [4.918, 10.704, 18.59], [0.98, 6.246, 10.566], [7.843, 3.611, 10.554], [3.814, 0.082, 8.458], [1.738, 9.137, 7.535], [0.124, 5.386, 9.553], [0.425, 2.408, 11.538], [5.735, 6.755, 15.044], [4.204, 1.045, 12.072], [5.219, 10.284, 11.951], [0.465, 4.179, 5.87], [3.65, 2.209, 5.593], [7.406, 8.73, 15.839], [7.432, 10.502, 23.37], [2.185, 3.491, 23.388], [0.963, 7.759, 15.917], [2.185, 10.496, 23.376], [4.628, 6.988, 23.437], [2.343, 8.709, 19.366], [6.057, 3.491, 21.896], [9.872, 3.495, 23.434], [7.432, 3.498, 23.364], [0.812, 10.496, 21.904], [9.874, 6.998, 23.428], [1.623, 1.873, 17.701], [8.309, 6.582, 14.739], [9.873, 0.381, 15.987], [3.829, 3.406, 20.073], [7.411, 5.266, 18.998], [0.642, 3.701, 17.951], [2.184, 6.998, 23.386], [4.628, 3.486, 23.432], [0.814, 3.498, 21.913], [3.538, 5.251, 19.463], [1.094, 10.575, 19.759], [10.197, 5.246, 21.618], [8.85, 9.622, 14.618], [2.221, 8.744, 21.424], [3.617, 10.351, 19.543], [1.036, 3.304, 19.827], [7.552, 0.832, 14.875], [7.469, 8.746, 21.419], [9.188, 5.302, 16.11], [10.195, 8.747, 21.612], [7.92, 3.284, 12.101], [2.224, 5.248, 21.431], [8.727, 8.746, 23.001], [3.476, 1.739, 23.009], [0.269, 10.861, 17.903], [3.577, 7.261, 19.462], [7.47, 5.254, 21.415], [7.826, 1.463, 19.277], [4.628, 10.488, 23.434], [7.33, 6.074, 17.011], [9.874, 10.496, 23.427], [8.724, 1.746, 22.998], [7.468, 1.747, 21.412], [7.745, 3.677, 15.358], [10.25, 3.438, 15.992], [10.196, 1.749, 21.614], [4.941, 1.739, 21.612], [9.07, 10.053, 18.823], [4.425, 1.7, 18.154], [4.946, 5.242, 21.621], [3.476, 8.738, 23.01], [7.191, 3.324, 19.492], [9.485, 8.061, 18.972], [8.724, 5.246, 23.001], [2.773, 1.886, 19.448], [6.058, 10.492, 21.902], [7.099, 1.467, 17.373], [2.38, 4.759, 17.902], [5.42, 5.287, 18.75], [2.22, 1.751, 21.424], [4.944, 8.74, 21.619], [9.299, 0.476, 12.968], [7.434, 6.997, 23.38], [6.196, 10.74, 19.653], [0.815, 6.997, 21.909], [6.063, 6.992, 21.906], [3.48, 5.239, 23.014], [8.639, 2.08, 16.187], [9.344, 4.798, 18.108], [0.122, 8.78, 14.462], [7.998, 7.042, 19.591], [0.496, 5.875, 15.431], [0.726, 7.383, 19.744], [1.291, 9.069, 17.571], [0.711, 1.052, 12.992], [5.085, 9.722, 17.365], [6.411, 10.409, 16.242], [1.987, 8.473, 12.532], [5.154, 3.651, 16.535], [0.79, 4.286, 13.294], [9.697, 7.391, 17.136], [6.939, 2.249, 13.53], [2.671, 7.916, 15.09], [5.04, 2.399, 14.148], [4.334, 7.687, 14.271], [6.909, 6.593, 12.52], [9.517, 2.054, 18.161]]}, "run_times": ["melt and quench of 2 cells with the learned potential PET-MAD, 64 runs (160 atoms): 2,010 to 4,848 s each on 4 vCPUs (AMD EPYC, Intel Xeon).", "r²SCAN relaxation, 128 runs (160 atoms): 110 to 1,041 s each on 16 vCPUs (AMD EPYC, Intel Xeon).", "HSE06 single point, 4 runs (160 atoms): 398 to 559 s each on 16 vCPUs (AMD EPYC)."]}